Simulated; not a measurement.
{"formula": "LaGeTe3", "space_group": "P2_1/c", "property": "Bader charges", "method": {"name": "r²SCAN+rVV10, with Bader's analysis of the density", "program": "our DFT code", "known_error": "In our tests on over 100 crystals, our DFT code's and VASP's mean charges of an element differed by 0.01 e in the median, and by about 0.3 e at most, in perchlorates, where our DFT code's match a calculation with all the electrons."}, "notes": ["Sites are numbered by element in the order of the structure's list, and are given only where an element's atoms differ by 0.05 e or more.", "A Bader charge is not an oxidation state: in a salt it's usually smaller, and in an alloy it also counts how the atoms share the space.", "Our own script averages the atoms' charges, and gives any maximum of the density on a bond between two like atoms of a non-metal or metalloid to those atoms.", "The values leave out spin–orbit coupling.", "The remaining notes are on the crystal's structure and ground state.", "Without spin–orbit coupling, a narrow gap in r²SCAN+rVV10 of a compound of Sb, Te, Hg or Tl can be too wide as well as too narrow.", "With spin–orbit coupling a gap in r²SCAN+rVV10 is usually too narrow, so it needn't be nearer the real one than the gap without."], "caution": "The crystal's structure or ground state is in some doubt; see the notes after the results.", "values": {"mean_charges_e": {"La": 1.76, "Ge": 0.32, "Te": -0.69}, "charges_of_unlike_sites_e": {"Te1": -0.72, "Te2": -0.7, "Te3": -0.65}, "mean_basin_volumes_Å3": {"La": 24.0, "Ge": 19.0, "Te": 40.0}}, "structure": {"cell": {"a": 7.444, "b": 8.519, "c": 12.468, "beta": 124.4}, "sites": [["La", "4e", 0.2093, 0.1235, 0.2504], ["Ge", "4e", 0.1408, 0.5952, 0.066], ["Te", "4e", 0.0923, 0.1784, 0.9385], ["Te", "4e", 0.2912, 0.6927, 0.9358], ["Te", "4e", 0.4258, 0.033, 0.7839]], "relaxed_in": "r²SCAN+rVV10", "starting_structure": "a calculated one from the Alexandria database"}, "ground_state": {"method": "r²SCAN+rVV10", "program": "our DFT code", "energy_above_hull_meV_per_atom": 39, "magnetic_order": "none"}, "notes_on_the_results": {"notes": ["The remaining notes are on the crystal's structure and ground state.", "The ground state's band edges weren't searched for again with spin–orbit coupling, so its gap with that may be too wide."]}, "run_times": {"this_property": ["Our DFT code, r²SCAN+rVV10 single point with Bader charges (20 atoms, 60 k-points): 27 s on 16 vCPUs (AMD EPYC)."]}}